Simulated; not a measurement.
{"formula": "Cu4FeGe2S7", "space_group": "C2", "property": "surface energy and band edges", "of": {"face": "(1 0 1)", "termination": "Cu (out of CuS), with S (out of GeS) at 0.43 Å, Ge (out of GeS) at 0.92 Å, S (out of CuS) at 1.36 Å and CuS at 1.78 Å beneath it as cut"}, "method": {"name": "r²SCAN on a slab", "program": "dft"}, "notes": ["The cut isn't flat, but goes round some atoms.", "The cut breaks 9.8 Cu–S (2.27 to 2.29 Å) and 2.5 Ge–S (2.33 Å) bonds per nm², for the two new faces together.", "The slab is bare and stoichiometric. A learned potential (PET-OMat) chose its cut and starting positions, from which r²SCAN relaxed it, with its middle held.", "The remaining notes are on the crystal's structure and ground state.", "r²SCAN can choose the wrong magnetic order, or give one to a crystal that really has none."], "caution": "Some of these results are doubtful; see the notes after them.", "structure": {"cell": {"a": 11.708, "b": 5.315, "c": 8.343, "beta": 98.55}, "sites": [["Cu", "4c", 0.1422, 0, 0.4335], ["Cu", "4c", 0.2118, 0.5029, 0.1429], ["Fe", "2a", 0, 0.0105, 0], ["Ge", "4c", 0.0754, 0.5195, 0.7167], ["S", "2b", 0, 0.2617, 0.5], ["S", "4c", 0.0705, 0.7556, 0.2168], ["S", "4c", 0.1445, 0.2593, 0.9229], ["S", "4c", 0.2171, 0.7508, 0.6444]], "relaxed_in": "r²SCAN", "starting_structure": "a calculated one from the Open Quantum Materials Database", "slab": {"atoms": 168, "thickness_A": 18.9, "surface_cell": {"a": 10.63, "b": 16.25, "gamma": 70.9}}}, "values": {"surface_energy_J_per_m2": null, "ionisation_energy_eV": null, "electron_affinity_eV": null}, "ground_state": {"method": "r²SCAN", "program": "dft", "energy_above_hull_meV_per_atom": 0, "magnetic_order": "antiferromagnetic"}, "notes_on_the_results": {"notes": ["The slab, or the cell that it's set against, may not have kept the crystal's state of spins and orbitals, since the slab has under a quarter of that cell's gap. So its figures are unreliable, and none is given as a value.", "The remaining notes are on the crystal's structure and ground state.", "Without a U, the gap in r²SCAN of a compound with moments on an open d shell can be several times too narrow."], "on_the_method": {"known_error": "None applies, since it gives no value."}}, "run_times": {"this_property": ["The learned potential PET-OMat, first guess at the structure, which DFT may not use (28 atoms): 10 s on 4 vCPUs (AMD EPYC).", "The learned potential PET-OMat, screening and relaxations of candidate slabs, 7 runs: from 13 s (at most 96 atoms) to 5.3 min (at most 172 atoms, 8 faces) on 16 vCPUs (AMD EPYC), summing to 14 min.", "r²SCAN relaxation in a fixed cell, 5 runs (spin-polarised, cell with vacuum): from 1.9 min (56 atoms, 9 k-points, 5 steps) to 11 min (140 atoms, 6 k-points, 6 steps) on 16 vCPUs, summing to 32 min.", "r²SCAN relaxation in a fixed cell, 2 runs (12 k-points, spin-polarised, cell with vacuum, 5 steps): 7.5 min (112 atoms) and 19 min (168 atoms) on 32 vCPUs.", "r²SCAN single point, 2 runs (24 k-points, spin-polarised, cell with vacuum): 13 min (112 atoms) and 25 min (168 atoms) on 32 vCPUs (Intel Xeon).", "r²SCAN single point, 16 runs (spin-polarised): from 41 s (56 atoms, 4 k-points, cell with vacuum) to 21 min (84 atoms, 54 k-points, cell with vacuum) on 16 vCPUs (AMD EPYC), summing to 85 min.", "r²SCAN single point with band energies (168 atoms, 24 k-points, bands at 14 k-points, spin-polarised, cell with vacuum): 39 min on 32 vCPUs (Intel Xeon).", "r²SCAN single point with band energies, 4 runs (spin-polarised): from 17 s (28 atoms, 18 k-points, bands at 1 k-point) to 16 min (140 atoms, 9 k-points, bands at 14 k-points, cell with vacuum) on 16 vCPUs (AMD EPYC), summing to 24 min.", "HSE06 single point with band energies (28 atoms, 18 k-points, bands at 6 k-points, spin-polarised): 97 s on 32 vCPUs (AMD EPYC).", "HSE06 single point, 2 runs (4 k-points, spin-polarised, cell with vacuum): 6.7 min (56 atoms) and 24 min (84 atoms) on 16 vCPUs (AMD EPYC).", "Together these used 106 vCPU-hours.", "These runs were for 5 cuts of its faces together."]}}